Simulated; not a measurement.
{"formula": "RbIrTe2", "space_group": "R-3m", "property": "effective masses", "method": {"name": "r²SCAN+rVV10 without spin–orbit coupling or phonons, as the bare bands' conductivity masses, averaged over each edge's carriers at 300 K", "program": "The DFT code and BoltzTraP2 26.3.1", "known_error": "In our tests against HSE06 with spin–orbit coupling, r²SCAN's mean masses were 8% off for the electrons of 12 semiconductors and 13% off for the holes of nine, which were mostly too light."}, "notes": ["A carrier's mass is the harmonic mean over directions.", "The distance to the next band is the least at one k-point, among the states within 0.1 eV of the edge.", "Spin–orbit coupling on its heavy atoms can change the masses markedly.", "Coordinates of k are in the reciprocal axes of the conventional cell.", "The remaining notes are on the crystal's structure and ground state.", "Without spin–orbit coupling, a narrow gap in r²SCAN+rVV10 of a compound of Sb, Te, Hg or Tl can be too wide as well as too narrow.", "With spin–orbit coupling a gap in r²SCAN+rVV10 is usually too narrow, so it needn't be nearer the real one than the gap without."], "caution": "Some of these results are doubtful; see the notes after them.", "values": {"electron_mass_mₑ": 0.27, "electron_masses_by_direction_mₑ": {"in the ab plane": 0.23, "along c": 0.41}, "electron_density_of_states_mass_mₑ": 0.93, "effective_density_of_conduction_states_at_300_K_per_cm3": 2.3e+19, "conduction_bottom_at": "near k = (0.24, 0, 0.78)", "distance_to_the_next_conduction_band_eV": 1.14, "hole_mass_mₑ": 1.1, "hole_masses_by_direction_mₑ": {"in the ab plane": 0.82, "along c": 2.5}, "hole_density_of_states_mass_mₑ": 6.0, "effective_density_of_valence_states_at_300_K_per_cm3": 3.7e+20, "valence_top_at": "near k = (0.13, 0, 1.05)", "distance_to_the_next_valence_band_eV": 0.1}, "structure": {"cell": {"a": 4.116, "c": 23.638}, "sites": [["Rb", "3a", 0, 0, 0], ["Ir", "3b", 0, 0, 0.5], ["Te", "6c", 0, 0, 0.2206]], "relaxed_in": "r²SCAN+rVV10", "starting_structure": "a calculated one from the Alexandria database"}, "ground_state": {"method": "r²SCAN+rVV10", "program": "dft", "energy_above_hull_meV_per_atom": 57, "magnetic_order": "none"}, "notes_on_the_results": {"notes": ["HSE06 puts the valence top near k = (0.14, 0.14, 0), so the holes' masses may differ from these."]}, "run_times": {"this_property": ["r²SCAN+rVV10 single point with band energies, 7 runs (4 atoms, 100 k-points): from 5 s (bands at 2 k-points) to 24 s (bands at 269 k-points) on 4 vCPUs (Intel Xeon), summing to 86 s.", "BoltzTraP2, band interpolation and Boltzmann transport (4 atoms, 4 bands, 652 irreducible k-points): 36 s on 4 vCPUs (AMD EPYC).", "Together these used 8.1 vCPU-minutes."]}}